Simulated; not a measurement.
{"formula": "BaPdAuGaSn", "space_group": "P4/nmm", "property": "plasma frequency and Fermi velocity", "method": {"name": "r²SCAN", "program": "The DFT code and BoltzTraP2 26.3.1", "known_error": "In our tests on 28 metals, its plasma frequencies missed the measured ones by 13% in the median and were mostly too high, most of all in the magnets Fe and FeSn, at 1.7 and 2.6 times the measured."}, "notes": ["BoltzTraP2 interpolated the bands from 228 irreducible k-points. The sums over the Fermi surface are at 300 K, without spin–orbit coupling. The plasma frequency is Drude's, unscreened. All electrons are taken to have one mean free path λ, which isn't calculated. Correlations that make electrons heavier are left out."], "structure": {"origin_choice": 2, "cell": {"a": 4.69, "c": 10.863}, "sites": [["Ba", "2c", 0.25, 0.25, 0.2576], ["Pd", "2a", 0.75, 0.25, 0], ["Au", "2c", 0.25, 0.25, 0.6152], ["Ga", "2b", 0.75, 0.25, 0.5], ["Sn", "2c", 0.25, 0.25, 0.8821]], "relaxed_in": "r²SCAN", "starting_structure": "a calculated one from the Open Quantum Materials Database"}, "values": {"plasma_frequency_eV": 4.29, "rms_fermi_velocity_1e5_m_per_s": 5.69, "resistivity_times_mean_free_path_1e-16_ohm_m2": 15.8, "lowest_plasma_frequency_eV": 2.68, "highest_plasma_frequency_eV": 4.9, "resistivity_times_mean_free_path_along_best_axis_1e-16_ohm_m2": 11.8, "resistivity_times_mean_free_path_along_worst_axis_1e-16_ohm_m2": 51.3}, "ground_state": {"method": "r²SCAN", "program": "dft", "energy_above_hull_meV_per_atom": 57, "magnetic_order": "none"}, "notes_on_the_results": {"notes": ["The plasma frequency is 4.90 eV in the ab plane and 2.68 along c, with a root mean square of 4.29. On their own k-mesh, these sums have 0.52 states per eV and atom at the Fermi level.", "The resistivity times λ is 11.8 × 10⁻¹⁶ Ω m² in the ab plane and 51.3 along c, with a harmonic mean of 15.8."]}, "run_times": {"this_property": ["r²SCAN single point with band energies (10 atoms, 196 k-points, bands at 40 k-points): 28 s on 4 vCPUs (Intel Xeon).", "r²SCAN single point with band energies, 4 runs (10 atoms, 196 k-points): from 8 s (bands at 98 k-points) to 51 s (bands at 228 k-points) on 16 vCPUs, summing to 90 s.", "BoltzTraP2, band interpolation and Boltzmann transport, 3 runs (10 atoms, 7 bands): from 9 s (40 irreducible k-points) to 12 s (98 irreducible k-points) on 4 vCPUs (AMD EPYC), summing to 32 s.", "Together these used 28 vCPU-minutes."]}}